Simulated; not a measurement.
{"material": "amorphous SiO₂/largely crystalline HfO₂ with an oxide layer of 50% In and 50% Ti", "family": "dipole layers between amorphous silica and largely crystalline hafnia", "design": {"dopant": "In", "codopant": "Ti", "share": 50}, "added_cations_1e14_per_cm2": {"In": 3.63, "Ti": 3.63}, "method": "Learned potentials made this structure. NEP89 quenched the two films, and PET-MAD relaxed them, and then, with every mass set to 25 u, melted the middle of the stack at 5000 K, held it at 3200 K for 4.5 ps, cooled it to 1400 K in 9 ps and then to 100 K, and relaxed it. r²SCAN at 500 eV (PAW, Γ point, dipole correction) then relaxed it for up to 12 steps, towards 0.12 eV/Å. Atoms tagged 0 stayed where the potentials put them, and those tagged 2 moved as one body. The undoped stacks' and crystalline oxides' values were calculated beforehand in the DFT code, with the same PAW files. A threshold shift is the vacuum step of a blank, which is the same stack with a layer of HfO₂, less this stack's.", "check_against_measurements": "This method missed its check: for six elements, differences between mean shifts were 0.32 V off, where 0.25 was allowed and predicting no change gives 0.44. That supports a large change's direction, and not its size. The other quantities are unchecked. No measured shift was compared for In. Measured with Ti alone, in other stacks: about +0.25 V for 1 nm of its oxide (Maeng et al., Applied Physics Letters 96, 082905, 2010).", "limits": "There is no silicon channel, gate metal or fixed charge, and the layer was put at the interface by hand. The potentials have no explicit long-range electrostatics. PET-MAD's energies favour large dipoles more than r²SCAN's do, so it probably exaggerates differences between layers. The slab's free faces can set its gap. The melt's height is fixed by an assumed volume for each oxide, which the added thickness mostly repeats.", "note": "This is one small glass. Its step scatters from glass to glass by 0.6 to 1.2 V, depending on the layer, so only the mean of many is a prediction. A state's shares are as the DFT code divides it among the atoms, and another division would give other shares.", "zero_of_the_shifts": "The blank only adds HfO₂ to HfO₂, which should shift nothing, yet its vacuum step lies 0.26 ± 0.05 V from that of the stack with no layer, for an unknown cause. So the zero of these shifts is unsure by about that much, and those from the blank were mostly more negative than the measured ones. This layer's mean shift is negative from the blank and positive from the stack with no layer, so the calculation doesn't show which way it moves a threshold.", "threshold_shift_of_all_cells_V": {"mean": -0.048, "standard_error": 0.059, "cells": 126, "mean_from_the_stack_with_no_layer": 0.223}, "r2SCAN": {"vacuum_step_hafnia_less_silica_eV": -2.04, "slab_gap_eV": 2.769, "highest_filled_state_shares": {"O": 0.95, "Si": 0.02, "Hf": 0.0, "In": 0.0, "Ti": 0.02}, "lowest_empty_state_shares": {"O": 0.21, "Si": 0.0, "Hf": 0.03, "In": 0.01, "Ti": 0.74}, "threshold_shift_V": 0.491, "largest_force_left_eV_per_angstrom": 0.085, "dopants": {"In": {"effective_coordination_number": 4.41, "oxygen_bond_angstrom": 2.123, "share_of_its_oxygens_on_Si": 0.19, "share_of_its_oxygens_on_Hf": 0.62}, "Ti": {"effective_coordination_number": 4.26, "oxygen_bond_angstrom": 1.881, "share_of_its_oxygens_on_Si": 0.35, "share_of_its_oxygens_on_Hf": 0.41}}, "Si_O_Si_bridges": 43, "oxygens_on_one_Si": 10, "O_O_bonds": 0}, "structure_from_the_learned_potentials": {"cell_angstrom": [10.5, 10.5, 29.0], "elements": "O O Si O O O O O O O Si O O O Si Si O O Si Si O O Si Si O O Si O Si Si O Si Si Si Si Si O Si Si O Si O Si O O O O O Si O O O O O O Si O O O O O O O Si O O Si O O O O O Hf O O Hf O O O O O Hf Hf Hf O Hf O O O O Hf O O O Hf O O Hf Hf O O O O O O O Hf O O O Hf Hf Hf O O O O O O O O Hf O O O Hf Hf Hf O Hf O Hf O O Hf O O O O Hf Hf Hf O O In Ti O O O O O Ti O In In O Ti Ti O O O In O O O O", "tags": "0101110100101101000010010111110001110000000001010000111101111101111110002112122122111122222122111122112112122111211221212211211212222112112212211111111111111111111111", "positions_angstrom": [[8.918, 8.432, 8.385], [1.715, 8.522, 12.44], [9.775, 1.052, 7.151], [7.876, 10.053, 10.17], [9.413, 7.7, 10.882], [5.642, 0.637, 11.096], [4.837, 8.443, 7.983], [0.072, 6.384, 12.882], [6.283, 1.078, 8.599], [0.777, 1.049, 6.564], [5.136, 7.688, 13.323], [5.702, 6.305, 5.554], [1.067, 10.264, 10.54], [4.764, 6.604, 9.943], [7.134, 6.383, 6.427], [1.682, 10.061, 12.04], [3.78, 4.45, 5.3], [2.109, 9.531, 5.439], [1.842, 8.138, 6.28], [5.511, 2.351, 7.953], [6.388, 7.801, 14.388], [2.535, 3.349, 7.253], [4.111, 5.93, 5.95], [7.936, 3.999, 10.411], [6.579, 3.515, 7.73], [8.034, 7.014, 16.432], [0.51, 1.167, 9.945], [2.79, 2.289, 14.066], [6.608, 6.759, 15.646], [8.316, 8.463, 9.923], [4.159, 5.885, 7.574], [8.142, 3.76, 7.452], [2.794, 3.078, 8.822], [10.021, 1.417, 12.689], [1.955, 5.047, 10.981], [9.923, 6.216, 11.391], [8.94, 2.442, 6.852], [2.239, 0.499, 6.137], [9.228, 8.556, 6.794], [8.087, 7.658, 6.025], [5.133, 6.892, 8.417], [8.111, 5.044, 6.427], [3.501, 2.99, 5.989], [4.367, 2.756, 9.022], [4.866, 2.257, 6.479], [10.231, 1.898, 11.153], [2.849, 6.98, 5.631], [6.548, 4.834, 10.527], [3.508, 9.333, 8.312], [3.264, 0.193, 7.418], [6.653, 6.576, 7.969], [2.259, 8.384, 7.849], [7.025, 7.564, 10.372], [2.682, 6.037, 12.042], [1.596, 3.753, 11.921], [4.448, 10.07, 11.302], [0.204, 7.961, 6.337], [2.659, 4.45, 9.67], [7.559, 2.383, 10.578], [5.6, 6.411, 12.419], [5.069, 8.912, 12.25], [0.712, 0.35, 13.064], [8.663, 4.085, 8.963], [6.928, 0.913, 10.127], [3.75, 9.658, 9.883], [8.879, 4.925, 11.404], [6.058, 6.338, 10.883], [1.778, 1.983, 9.391], [8.591, 0.723, 12.89], [9.102, 10.183, 6.542], [2.8, 1.732, 5.206], [9.939, 0.973, 8.771], [10.169, 8.049, 23.367], [4.932, 10.36, 20.224], [10.333, 7.886, 17.98], [6.668, 2.801, 23.369], [1.256, 2.714, 19.607], [1.422, 4.094, 23.741], [3.169, 1.326, 21.98], [4.758, 7.906, 19.817], [10.167, 9.3, 21.783], [3.169, 2.799, 23.367], [4.899, 1.078, 18.659], [10.174, 9.326, 19.674], [8.652, 10.138, 16.201], [6.448, 3.475, 16.179], [8.419, 1.655, 23.794], [3.169, 6.576, 21.982], [6.67, 6.576, 21.981], [8.417, 9.344, 23.741], [8.419, 5.463, 22.269], [8.36, 10.457, 20.099], [10.17, 6.578, 21.978], [1.418, 1.653, 23.792], [1.571, 1.056, 17.953], [6.28, 4.772, 17.88], [10.35, 5.348, 18.229], [10.165, 3.896, 19.67], [3.169, 8.05, 23.369], [4.918, 1.653, 23.793], [1.486, 10.419, 20.069], [2.994, 5.071, 18.093], [10.168, 1.327, 21.981], [8.585, 2.712, 19.229], [6.702, 7.188, 18.693], [4.919, 6.903, 23.793], [4.83, 6.429, 18.388], [6.668, 9.299, 21.785], [10.168, 4.051, 21.787], [2.9, 7.584, 17.973], [6.694, 8.932, 19.732], [8.225, 1.027, 17.964], [6.67, 8.048, 23.368], [1.346, 7.844, 19.964], [6.154, 1.982, 14.552], [4.914, 4.094, 23.742], [8.415, 4.096, 23.743], [1.826, 4.866, 14.704], [6.669, 1.326, 21.982], [4.952, 2.607, 20.062], [8.421, 6.903, 23.794], [4.919, 0.213, 22.268], [10.124, 0.355, 18.301], [5.228, 7.018, 16.516], [3.168, 4.05, 21.784], [3.133, 3.703, 19.706], [6.63, 3.761, 19.596], [1.417, 0.214, 22.266], [6.408, 2.283, 18.028], [4.918, 5.464, 22.269], [4.918, 9.344, 23.742], [8.417, 0.215, 22.268], [6.668, 4.048, 21.786], [1.498, 5.256, 20.144], [3.091, 9.014, 19.676], [1.417, 9.344, 23.74], [10.242, 2.647, 13.724], [8.338, 5.174, 20.008], [3.169, 9.298, 21.784], [10.169, 2.8, 23.369], [8.615, 6.624, 18.349], [1.418, 5.464, 22.269], [1.417, 6.903, 23.794], [1.099, 2.498, 16.732], [10.319, 8.928, 16.064], [1.424, 3.43, 13.654], [6.632, 5.175, 15.209], [1.477, 10.07, 16.541], [3.195, 0.202, 12.142], [3.726, 7.589, 14.153], [6.582, 10.256, 18.182], [1.391, 6.543, 18.68], [3.3, 2.281, 18.232], [2.535, 3.884, 16.399], [7.941, 0.912, 14.744], [4.19, 0.003, 15.424], [4.324, 1.607, 14.75], [1.763, 6.983, 13.386], [8.623, 7.995, 19.842], [4.445, 3.039, 16.028], [8.168, 2.32, 16.31], [3.062, 8.76, 15.919], [4.886, 5.13, 20.075], [0.625, 5.775, 10.399], [1.273, 7.753, 15.155], [3.395, 10.265, 18.14]]}, "structure_after_r2SCAN": {"cell_angstrom": [10.5, 10.5, 29.0], "elements": "O O Si O O O O O O O Si O O O Si Si O O Si Si O O Si Si O O Si O Si Si O Si Si Si Si Si O Si Si O Si O Si O O O O O Si O O O O O O Si O O O O O O O Si O O Si O O O O O Hf O O Hf O O O O O Hf Hf Hf O Hf O O O O Hf O O O Hf O O Hf Hf O O O O O O O Hf O O O Hf Hf Hf O O O O O O O O Hf O O O Hf Hf Hf O Hf O Hf O O Hf O O O O Hf Hf Hf O O In Ti O O O O O Ti O In In O Ti Ti O O O In O O O O", "tags": "0101110100101101000010010111110001110000000001010000111101111101111110002112122122111122222122111122112112122111211221212211211212222112112212211111111111111111111111", "positions_angstrom": [[8.918, 8.432, 8.385], [1.766, 8.481, 12.343], [9.775, 1.052, 7.151], [7.857, 10.076, 10.166], [9.394, 7.74, 10.878], [5.618, 0.718, 11.086], [4.837, 8.443, 7.983], [0.037, 6.454, 12.88], [6.283, 1.078, 8.599], [0.777, 1.049, 6.564], [5.122, 7.805, 13.272], [5.702, 6.305, 5.554], [1.052, 10.224, 10.49], [4.755, 6.607, 9.944], [7.134, 6.383, 6.427], [1.69, 10.016, 11.975], [3.78, 4.45, 5.3], [2.109, 9.531, 5.439], [1.842, 8.138, 6.28], [5.511, 2.351, 7.953], [6.397, 8.06, 14.274], [2.535, 3.349, 7.253], [4.111, 5.93, 5.95], [7.935, 4.028, 10.412], [6.579, 3.515, 7.73], [8.075, 7.482, 16.354], [0.535, 1.146, 9.914], [2.916, 2.494, 13.89], [6.67, 7.11, 15.571], [8.297, 8.49, 9.913], [4.159, 5.885, 7.574], [8.142, 3.76, 7.452], [2.794, 3.078, 8.822], [10.035, 1.325, 12.631], [1.895, 5.038, 11.029], [9.905, 6.266, 11.383], [8.94, 2.442, 6.852], [2.239, 0.499, 6.137], [9.228, 8.556, 6.794], [8.087, 7.658, 6.025], [5.133, 6.892, 8.417], [8.111, 5.044, 6.427], [3.501, 2.99, 5.989], [4.367, 2.756, 9.022], [4.866, 2.257, 6.479], [10.284, 1.882, 11.14], [2.849, 6.98, 5.631], [6.547, 4.862, 10.558], [3.508, 9.333, 8.312], [3.264, 0.193, 7.418], [6.653, 6.576, 7.969], [2.259, 8.384, 7.849], [7.009, 7.586, 10.367], [2.664, 6.021, 12.062], [1.409, 3.828, 12.04], [4.426, 10.144, 11.259], [0.204, 7.961, 6.337], [2.613, 4.39, 9.752], [7.565, 2.408, 10.59], [5.579, 6.477, 12.435], [5.043, 8.964, 12.153], [0.727, 0.282, 13.032], [8.663, 4.085, 8.963], [6.922, 0.944, 10.128], [3.74, 9.703, 9.859], [8.886, 4.956, 11.399], [6.043, 6.37, 10.896], [1.807, 1.945, 9.369], [8.602, 0.653, 12.877], [9.102, 10.183, 6.542], [2.8, 1.732, 5.206], [9.939, 0.973, 8.771], [10.13, 8.414, 23.252], [4.868, 10.744, 20.1], [10.328, 8.287, 17.899], [6.63, 3.167, 23.254], [1.196, 3.116, 19.318], [1.383, 4.46, 23.626], [3.13, 1.691, 21.865], [4.723, 8.292, 19.697], [10.128, 9.666, 21.668], [3.13, 3.165, 23.252], [4.864, 1.448, 18.519], [10.165, 9.74, 19.558], [8.697, 10.586, 16.155], [6.5, 3.833, 16.101], [8.38, 2.021, 23.679], [3.13, 6.942, 21.867], [6.631, 6.941, 21.866], [8.379, 9.71, 23.626], [8.38, 5.829, 22.154], [8.332, 10.847, 19.964], [10.131, 6.944, 21.863], [1.379, 2.019, 23.677], [1.559, 1.434, 17.678], [6.261, 5.118, 17.808], [10.313, 5.739, 18.128], [10.123, 4.287, 19.56], [3.13, 8.415, 23.254], [4.88, 2.019, 23.678], [1.467, 10.789, 19.982], [3.02, 5.427, 17.98], [10.13, 1.693, 21.866], [8.544, 3.096, 19.17], [6.687, 7.542, 18.63], [4.881, 7.269, 23.678], [4.821, 6.791, 18.295], [6.629, 9.665, 21.67], [10.129, 4.416, 21.672], [2.856, 7.954, 17.873], [6.653, 9.299, 19.622], [8.209, 1.369, 17.878], [6.632, 8.414, 23.253], [1.316, 8.224, 19.888], [6.291, 2.309, 14.52], [4.876, 4.46, 23.627], [8.377, 4.461, 23.628], [1.81, 5.053, 14.582], [6.63, 1.692, 21.866], [4.907, 2.967, 19.932], [8.382, 7.269, 23.679], [4.88, 0.579, 22.153], [10.153, 0.821, 18.23], [5.289, 7.318, 16.44], [3.13, 4.415, 21.668], [3.101, 4.073, 19.581], [6.612, 4.102, 19.504], [1.379, 0.58, 22.151], [6.412, 2.626, 17.927], [4.88, 5.83, 22.154], [4.879, 9.709, 23.627], [8.379, 0.58, 22.153], [6.63, 4.414, 21.67], [1.47, 5.625, 20.028], [3.06, 9.41, 19.558], [1.378, 9.71, 23.624], [10.164, 2.53, 13.749], [8.311, 5.564, 19.918], [3.13, 9.664, 21.669], [10.13, 3.165, 23.254], [8.6, 7.018, 18.286], [1.379, 5.83, 22.154], [1.379, 7.269, 23.678], [1.268, 2.771, 16.275], [10.233, 9.204, 15.916], [1.369, 3.447, 13.769], [6.785, 5.528, 15.17], [1.408, 10.375, 16.375], [3.159, 0.237, 12.092], [3.722, 7.728, 14.128], [6.536, 10.603, 18.077], [1.348, 6.962, 18.583], [3.277, 2.679, 18.076], [2.675, 4.256, 16.295], [8.22, 1.481, 14.66], [4.212, 0.311, 15.347], [4.457, 1.886, 14.628], [1.738, 6.984, 13.385], [8.604, 8.402, 19.74], [4.517, 3.36, 15.872], [8.262, 2.784, 16.3], [2.981, 9.081, 15.72], [4.847, 5.498, 19.977], [0.615, 5.817, 10.405], [1.212, 7.979, 15.08], [3.332, 10.663, 18.013]]}, "run_times": ["melt and quench of 2 cells with the learned potential PET-MAD, 64 runs (166 atoms): 2,006 to 6,057 s each on 4 vCPUs (AMD EPYC, Intel Xeon).", "r²SCAN relaxation, 127 runs (166 atoms): 87 to 971 s each on 16 vCPUs (AMD EPYC, Intel Xeon).", "HSE06 single point, 4 runs (166 atoms): 554 to 1,938 s each on 16 vCPUs (AMD EPYC, Intel Xeon)."]}